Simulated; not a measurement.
{"formula": "Li6Zn3(BO3)4", "space_group": "P-1", "property": "orbital make-up of the electronic states", "method": {"name": "r²SCAN, with Löwdin's projections of the states", "program": "our DFT code", "known_error": "In our tests on 61 crystals, our DFT code and VASP agreed within 0.05 eV on a centre and 1 point on a share nine times in ten, but another choice of orbitals often changes a share by 10 to 60% of itself, and typically moves a centre by 0.1 eV, or by 0.3 for an early metal's d and 0.7 for a metal's p."}, "notes": ["Our DFT code projects the states on free atoms' orbitals, made orthogonal by Löwdin's method, and our own script averages over energy, so counts and shares are approximate.", "A shell's centre is the mean energy of the middle 80% of its filled states, over all its element's atoms, and its marks are the means around their 10% and 90% points. Its count includes its share of the bonds, so a formally empty shell has one too.", "What a shell has below the lowest energy that is counted, as in the 2s bands of N, O and F, is left out, so its count can be short.", "In our tests against measurement (in arXiv:1505.05245 and arXiv:2007.11150), r²SCAN put the d states of Zn and Cd 1.6 to 3.2 eV too high.", "Energies are from the valence-band top, and states are counted down to −12 eV, or −17 for Zn 3d. A shell may have gaps between its marks, so its centre is a mean and needn't be a level. Weight in a distant band can pull a mark far out, and the centre too.", "The shares of the highest filled and the lowest empty state are means over any states that are degenerate with them. Those within 0.3 eV can differ, since a flatter band nearby can outweigh that state.", "The remaining notes are on the crystal's structure and ground state.", "The gap in r²SCAN is typically 20 to 30% too narrow, by our tests."], "caution": "Some of these results are doubtful; see the notes after them.", "structure": {"cell": {"a": 4.943, "b": 9.447, "c": 11.918, "alpha": 105.54, "beta": 101.79, "gamma": 104.2}, "sites": [["Li", "2i", 0.1135, 0.1501, 0.413], ["Li", "2i", 0.2087, 0.6268, 0.1775], ["Li", "2i", 0.2317, 0.9193, 0.2211], ["Li", "2i", 0.2612, 0.0968, 0.0648], ["Li", "2i", 0.2872, 0.3852, 0.5443], ["Li", "2i", 0.3742, 0.5342, 0.8166], ["Zn", "2i", 0.1579, 0.7326, 0.946], ["Zn", "2i", 0.2538, 0.1793, 0.6894], ["Zn", "2i", 0.3563, 0.7229, 0.6529], ["B", "2i", 0.1867, 0.4095, 0.3016], ["B", "2i", 0.2242, 0.9471, 0.8154], ["B", "2i", 0.2834, 0.7907, 0.4291], ["B", "2i", 0.2888, 0.3067, 0.9351], ["O", "2i", 0.0056, 0.7175, 0.0794], ["O", "2i", 0.0105, 0.7928, 0.4406], ["O", "2i", 0.0218, 0.444, 0.2108], ["O", "2i", 0.0666, 0.3461, 0.3785], ["O", "2i", 0.0726, 0.0065, 0.7384], ["O", "2i", 0.121, 0.9185, 0.9087], ["O", "2i", 0.3629, 0.8161, 0.3305], ["O", "2i", 0.4089, 0.3507, 0.8501], ["O", "2i", 0.4493, 0.2825, 0.0329], ["O", "2i", 0.4725, 0.7591, 0.514], ["O", "2i", 0.4746, 0.9162, 0.7972], ["O", "2i", 0.4839, 0.4391, 0.317]], "relaxed_in": "r²SCAN", "starting_structure": "a measured one from the Crystallography Open Database"}, "values": {"filled_shells": {"Zn 3d": {"electrons_per_atom": 9.9, "centre_eV": -4.22, "lower_mark_eV": -5.6, "upper_mark_eV": -2.0}, "B 2p": {"electrons_per_atom": 1.0, "centre_eV": -4.47, "lower_mark_eV": -5.8, "upper_mark_eV": -2.6}, "O 2p": {"electrons_per_atom": 5.2, "centre_eV": -2.85, "lower_mark_eV": -6.0, "upper_mark_eV": -0.6}}, "shares_within_0.3_eV_of_the_valence_band_top_percent": {"O 2p": 89, "Zn 3d": 9, "the rest": 2}, "shares_within_0.3_eV_of_the_conduction_band_bottom_percent": {"O 2p": 7, "B 2p": 1, "the rest": 92}, "shares_of_the_highest_filled_state_percent": {"O 2p": 89, "Zn 3d": 10, "the rest": 1}, "shares_of_the_lowest_empty_state_percent": {"O 2p": 5, "the rest": 94}}, "ground_state": {"method": "r²SCAN", "program": "our DFT code", "energy_above_hull_meV_per_atom": 0, "magnetic_order": "none"}, "notes_on_the_results": {"notes": ["The rest of the states lies in shells that aren't named, such as most elements' outer s, or in no orbital, as between the atoms. At the conduction-band bottom it is so large that the named shells are a poor description. Most metals' empty p shells aren't projected on, so their neighbours' counts and shares take in part of that weight."]}, "run_times": {"this_property": ["Our DFT code, r²SCAN single point with density of states (50 atoms, 54 k-points, 420-point k-mesh for the density of states): 2.6 min on 16 vCPUs (AMD EPYC)."]}}